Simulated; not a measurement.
{"formula": "Hf6GaAs2", "space_group": "P-62m", "property": "electric field gradients and quadrupole couplings", "method": {"name": "r²SCAN", "program": "dft", "known_error": "In our tests on 74 crystals, 83 quadrupole couplings of various elements lay typically 10% from the measured ones, and within 25% four times in five, though small ones can be far off."}, "notes": ["The gradients are for atoms at rest. Vzz is the tensor's principal value of largest size. A coupling is the size of eQVzz/h, for the isotope's tabulated quadrupole moment Q (Stone, IAEA, INDC(NDS)-0833, 2021). A site's number counts its element's sites in the structure's order.", "Spin–orbit coupling is left out, which can move the gradients at and beside Hf. In our tests it moved some heavy elements' by next to nothing, and Bi's in Bi₂Se₃ by over half."], "caution": "Some of these results are doubtful; see the notes after them.", "values": {"sites": {"Hf1": {"Vzz_1e21_V_per_m2": -22.1, "asymmetry": 0.33, "isotope": "177Hf", "quadrupole_coupling_size_MHz": 1797, "highest_NQR_line_MHz": 381}, "Hf2": {"Vzz_1e21_V_per_m2": 4.27, "asymmetry": 0.79, "isotope": "177Hf", "quadrupole_coupling_size_MHz": 348, "highest_NQR_line_MHz": 69.5}, "Ga": {"Vzz_1e21_V_per_m2": -7.38, "asymmetry": 0.0, "isotope": "69Ga", "quadrupole_coupling_size_MHz": 30.5, "highest_NQR_line_MHz": 15.2}, "As": {"Vzz_1e21_V_per_m2": 1.56, "asymmetry": 0.0, "Vzz_axis": "along c", "isotope": "75As", "quadrupole_coupling_size_MHz": 11.7, "highest_NQR_line_MHz": 5.86}}}, "structure": {"cell": {"a": 7.264, "c": 3.793}, "sites": [["Hf", "3f", 0.4088, 0, 0], ["Hf", "3g", 0.7476, 0, 0.5], ["Ga", "1a", 0, 0, 0], ["As", "2d", "1/3", "2/3", 0.5]], "relaxed_in": "r²SCAN", "starting_structure": "a calculated one from the Alexandria database"}, "ground_state": {"method": "r²SCAN", "program": "dft", "energy_above_hull_meV_per_atom": 41, "magnetic_order": "none"}, "notes_on_the_results": {"notes": ["By Löwdin's projections, As's p orbital along the axis of Vzz holds 1.26 electrons, and the two across it 1.27 each on average. These counts move charge from anions to cations, so they compare only between sites with like neighbours, and to about 0.03 electron. In our tests an imbalance of under 0.2 electron followed the gradient poorly.", "At Hf1, Hf2 and Ga, a coarser mesh of k-points may change the gradient by up to a quarter, or by 0.04 × 10²¹ V/m² where it is small."]}, "run_times": {"this_property": ["r²SCAN single point with electric field gradients (9 atoms, 3,168 k-points): 41 s on 16 vCPUs (AMD EPYC).", "r²SCAN single point with electric field gradients (9 atoms, 1,377 k-points): 44 s on 4 vCPUs (AMD EPYC).", "r²SCAN single point (9 atoms, 637 k-points): 34 s on 4 vCPUs (AMD EPYC).", "Together these used 16 vCPU-minutes."]}}